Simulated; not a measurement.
{"formula": "Li2YInBr6", "space_group": "R3", "property": "refractive index and optical absorption", "method": {"name": "r²SCAN+rVV10 by independent particles, moved to HSE06's gap, without excitons, local fields, phonons or spin–orbit coupling", "program": "dft", "known_error": "In our tests on 54 crystals with direct gaps over 1.2 eV, it missed the refractive index measured below the gap by 3% on average, while Abbe numbers were about a quarter too high, and absorption near the edge was often only half the measured."}, "notes": ["The onsets share the error of HSE06's gap. In our tests on 31 oxides and halides of Zn, Cd, Ga, In, Ge, Sn or Sb, HSE06's gap was nearly always narrower than the measured one, by 0.55 eV on average.", "Coordinates of k are in the reciprocal axes of the conventional cell.", "The remaining notes are on the crystal's structure and ground state.", "The gap of a halide in r²SCAN+rVV10 is typically 25 to 35% too narrow, by our tests."], "caution": "Some of these results are doubtful; see the notes after them.", "values": {"refractive_index_at_long_wavelengths": 1.97, "electronic_permittivity": 3.9, "refractive_index_at_589_nm": 2.05, "refractive_index_at_589_nm_by_polarisation": {"across c": 2.05, "along c": 2.03}, "birefringence_at_long_wavelengths": 0.023, "birefringence_at_589_nm": 0.023, "abbe_number": 18, "onset_of_direct_absorption_at_1_per_μm_eV": 4.02, "onset_above_band_gap_eV": 0.06, "onset_of_direct_absorption_at_10_per_μm_eV": 4.03, "direct_absorption_at_589_nm_per_μm": 0, "efficiency_of_an_ideal_solar_cell_0.5_μm_thick_by_direct_absorption_percent": 0.0}, "structure": {"cell": {"a": 7.158, "c": 19.359}, "sites": [["Li", "3a", 0, 0, 0], ["Li", "3a", 0, 0, 0.4879], ["Y", "3a", 0, 0, 0.6813], ["In", "3a", 0, 0, 0.2078], ["Br", "9b", 0.0135, 0.3348, 0.0826], ["Br", "9b", 0.0045, 0.582, 0.253]], "relaxed_in": "r²SCAN+rVV10", "starting_structure": "a calculated one from the Alexandria database"}, "ground_state": {"method": "r²SCAN+rVV10", "program": "dft", "energy_above_hull_meV_per_atom": 42, "magnetic_order": "none"}, "notes_on_the_results": {"notes": ["Every transition is moved up by 0.59 eV, which makes the least direct gap 4.02 eV, as in HSE06. The band gap in HSE06 is 3.96 eV, and without phonons nothing is absorbed between the two.", "The transition across r²SCAN+rVV10's least direct gap, at a point near k = (0.13, 0.17, 1.18), is weak: its Kane energy 2|p|²/m is 0.89 eV, as a mean over polarisations (0.68 across c and 1.3 along c). The first transition at that point whose mean Kane energy is 1 eV or more lies 1.35 eV higher. But absorption is strong just above that gap, so the transition across the least direct gap doesn't describe the edge.", "Up to 11 eV, the mean ε₂, smoothed by 0.1 eV, has 6 peaks, of which the lowest in energy and the most prominent are 4.4 at 4.2 eV, 5.5 at 5.7 eV, 4.6 at 6.3 eV and 4.2 at 8.6 eV.", "Spin–orbit coupling, which is left out, narrows the band gap by 0.07 eV, and may move the onsets by as much."]}, "run_times": {"this_property": ["HSE06 single point with band energies (10 atoms, 25 k-points, bands at 6 k-points): 30 s on 16 vCPUs (Intel Xeon).", "r²SCAN+rVV10 single point with independent-particle optics (10 atoms, 4×4×4 k-mesh, 92 bands, k·p interpolation between the k-points): 60 s on 4 vCPUs (Intel Xeon).", "r²SCAN+rVV10 single point with independent-particle optics (10 atoms, 4×4×4 k-mesh, 1 k-point for the optics, 27 empty bands): 62 s on 4 vCPUs (Intel Xeon).", "Together these used 16 vCPU-minutes."]}}